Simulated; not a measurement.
{"formula": "Ba3Sr2Ca4", "space_group": "C2/m", "property": "magnetic ground state among collinear orders", "method": {"name": "r²SCAN", "program": "dft", "known_error": "On metals with no moment on V to Ni or in an f shell in our tests, it told rightly whether a magnet has a net moment or is an antiferromagnet in 4 of 7, gave moments to 7 of 18 that have no magnetic order, and made weak magnets' moments several times too large. Its competing phases and elements may have used any of our builds. Put on one zero, their energies agreed within 0.13 meV per atom in nine of ten, but about one magnetic run in fifty ended in another state."}, "notes": ["The moments are spins alone, and a site's is that within a sphere whose radius is about 0.4 of its atom's shortest bond.", "A label such as Ba1 counts that element's sites, in the structure's order.", "The polarisation is averaged over about 0.1 eV."], "caution": "Some of these results are doubtful; see the notes after them.", "structure": {"cell": {"a": 22.042, "b": 4.245, "c": 10.649, "beta": 104.5}, "sites": [["Ba", "2a", 0, 0, 0], ["Ba", "4i", 0.0773, 0, 0.6666], ["Sr", "4i", 0.3275, 0, 0.9829], ["Ca", "4i", 0.2565, 0, 0.3453], ["Ca", "4i", 0.3992, 0, 0.6591]], "relaxed_in": "r²SCAN", "starting_structure": "a calculated one from the Alexandria database"}, "values": {"magnetic_order": "ferromagnetic", "kind_of_order_is_decided_in_this_method": true, "net_moment_μB_per_formula_unit": 1.03, "magnetisation_T": 0.025, "site_moments_μB": {"Ba1": 0.19, "Ba2": -0.05, "Sr": 0.08}, "spin_polarisation_at_fermi_level_percent": 0, "list_of_orders": [{"order": "parallel spins", "energy_meV_per_magnetic_atom": 0}, {"order": "spins opposed in half of the Ba1–Ba1 pairs at 10.65 Å and none at 11.22 Å", "energy_meV_per_magnetic_atom": 45}, {"order": "spins opposed in all of the Ba1–Ba1 pairs at 10.65 Å and none at 11.22 Å", "energy_meV_per_magnetic_atom": 77}, {"order": "spins opposed in all of the Ba1–Ba1 pairs at 10.65 Å and all at 11.22 Å", "energy_meV_per_magnetic_atom": 121}]}, "ground_state": {"method": "r²SCAN", "program": "dft", "energy_above_hull_meV_per_atom": 16}, "notes_on_the_results": {"notes": ["By their coarse meshes of k-points, the list's energies can be several meV off.", "The crystal's relaxation moved far from the starting structure.", "DFT often gives a metal weak moments that the real one lacks, so this one's may not be real.", "This is the lowest state found from 12 collinear starts. The list's distances and energies, per magnetic atom, are from rougher runs with fewer k-points, on the structure relaxed from parallel spins. With the two compared states relaxed and with the full k-points, the best other state of short period (spins opposed in all of the pairs at 10.65 Å and none at 11.22 Å) lies 71 meV per magnetic atom higher. Most of the moment lies outside the spheres of the atoms that count as magnetic, so these energies aren't couplings between those atoms' spins. An order that turns over less often, as with two layers up and two down, or unevenly, as with one spin in four, lies closer to parallel spins, at +45 meV per magnetic atom in the rougher runs, but isn't counted as the best other state. The list leaves out the state without moments, which lies at +312. The atoms that count as magnetic here are 1/3 of the Ba."]}}